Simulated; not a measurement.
{"formula": "SiSe2", "space_group": "Ibam", "property": "point defect", "of": {"defect": "As on Se's site"}, "method": {"name": "r²SCAN+rVV10 supercell at one k-point, searched from several starting structures in PBEsol, corrected for its size, and set against HSE06's band edges, with the energies of the states that are stable or nearly so from a larger supercell of 96 atoms", "program": "VASP 6.6.1, with our DFT code for the band edges and the permittivity, and pydefect 0.10.1 for the correction", "known_error": "Twenty-four acceptors' levels were 0.26 eV from measured ones on average, and mostly too deep; formation energies were 0.5 eV off for Schottky and Frenkel pairs, nearly all in halides, and a like calculation of neutral oxygen vacancies was 0.8 eV off; those tests had no larger supercell, with which 21 acceptors' error fell from 0.22 to 0.16 eV."}, "notes": ["Charges from +1 to −1 were calculated, in a supercell of 48 atoms whose images lie 11.7 Å apart. There, at one mean-value k-point, away from Γ, VASP relaxed 16 defect structures with PBEsol, and then, with r²SCAN+rVV10, the best at each charge that the defect held. A relaxation stops, often at its first step in the second functional, once it is predicted to gain under 4 meV more in the first or 8 meV in the second, and that gain is counted. One that runs out of steps may have up to 50 meV left. The size correction (after Kumagai and Oba) uses a static permittivity of 4.3 to 9.2 by axis.", "The remaining notes are on the crystal's structure and ground state.", "A real form can lie above another if it is made at high pressure or temperature. DFT can also misrank two forms, as r²SCAN puts rutile above anatase, and hcp Co above bcc.", "The gap in r²SCAN+rVV10 is typically 20 to 30% too narrow, by our tests."], "caution": "Some of these results are doubtful; see the notes after them.", "values": {"host_band_gap_eV": 2.62, "stable_charges": [1, 0, -1], "transition_levels": [{"charges": "+1/0", "above_valence_band_eV": 0.37, "below_conduction_band_eV": 2.25}, {"charges": "0/-1", "above_valence_band_eV": 1.53, "below_conduction_band_eV": 1.09}], "formation_energy_with_fermi_level_at_valence_band_top_eV": {"+1": 0.75, "0": 1.11, "-1": 2.65}, "formation_energy_with_fermi_level_in_mid_gap_eV": 1.11, "growth_for_these_energies": {"favours_the_defect": "most", "chemical_potentials_from_elements_at_0_K_eV": {"As": -0.2, "Se": -0.73}, "in_equilibrium_with": ["solid SiAsSe (structure by analogy)"]}, "unpaired_electrons": {"+1": 0, "0": 1, "-1": 0}, "capture_of_a_carrier": {"charge_before": -1, "captures": "hole", "zero_phonon_line_eV": 1.53, "relaxation_energy_eV": 0.28, "mean_phonon_energy_meV": 46, "huang_rhys_factor": null, "classical_barrier_to_nonradiative_capture_eV": 1.43, "emission_peak_if_radiative_eV": 1.26, "emission_width_at_300_K_eV": 0.31}}, "structure": {"cell": {"a": 5.999, "b": 9.57, "c": 5.849}, "sites": [["Si", "4a", 0, 0, 0.25], ["Se", "8j", 0.2146, 0.1244, 0]], "relaxed_in": "r²SCAN+rVV10", "starting_structure": "a measured one from the Crystallography Open Database"}, "ground_state": {"method": "r²SCAN+rVV10", "program": "our DFT code", "energy_above_hull_meV_per_atom": 15, "magnetic_order": "none"}, "notes_on_the_results": {"notes": ["Aligned by the mean electrostatic potential, HSE06's valence-band top lies 0.34 eV below r²SCAN+rVV10's, and its conduction-band bottom 0.27 eV above r²SCAN+rVV10's, whose gap is 2.01 eV with the supercell's settings. Unless it is said below, a deep level stays put while those edges move, so its depth changes by that edge's shift.", "With r²SCAN+rVV10, VASP also relaxed the states that are stable or nearly so in a larger supercell, of 96 atoms whose images lie 15.1 Å apart, and corrected them likewise. That changed their energies by +0.09 eV at +1, 0.00 eV at 0 and −0.03 eV at −1. The results include those changes, while the structures, the relaxation that follows a capture and any other state's energy are the first cell's. Counting from the valence-band top, the first cell alone gave (+1/0) at 0.45 eV; (0/−1) at 1.57 eV.", "At a charge of −1, it has 2 Si at 2.29 Å, where Se had 2 Si at 2.28 Å, and lies 0.3 Å off the site. At a charge of 0, with one unpaired electron and 65% of the atoms' spin on one As, it has 2 Si at 2.34 Å, where Se had 2 Si at 2.28 Å, and lies 0.3 Å off the site. At a charge of +1, it has 2 Si at 2.44 Å and 1 Se at 2.53 Å, where Se had 2 Si at 2.28 Å, and lies 1.3 Å off the site.", "At a charge of −1 the defect can capture a hole from the valence-band top, which frees 1.53 eV. The atoms then move, by 4.5 amu^½ Å in mass-weighted distance, and give 0.28 eV to phonons, so the emission peaks at 1.26 eV. Of that relaxation, 0.07 eV is the correction for the cell's size, mostly for the ions' polarisation beyond it. The motion and its forces are only those within the cell. By the forces that set off that motion, the phonons' mean energy is 46 meV, and so the Huang–Rhys factor is 6.0. That makes the band 0.27 eV wide at half its height in the cold, and 0.31 eV at 300 K. The two states' parabolas cross 1.4 eV up, which is the classical barrier to capture without light. Any error in HSE06's gap passes into these energies. Stiff modes rule the phonons' mean energy, and far softer ones the atoms' motion, so that Huang–Rhys factor can't be trusted. In our tests in GaN, this method's emission peaks were 0.15 to 0.9 eV too low.", "At a charge of +1 at least one starting structure didn't settle, or rearranged the whole cell, and is left out.", "Only the nearest neighbours are listed, so longer bonds may be left out. HSE06 often makes so wide a gap too narrow, by a few tenths of an eV or, in the widest, by over 2 eV, so levels may lie further from one edge or both than is given, and one just inside the true gap may be missed. The edges' error also passes into the formation energies of charged states, and of those with a shallow or localised carrier.", "The remaining notes are on the crystal's structure and ground state.", "The crystal lies 15 meV per atom above another structure of this formula, one built by analogy with a form of SiS₂, in space group P2_1/c, whose strongest bonds, judged by their lengths, form layers."]}, "run_times": {"this_property": ["Our DFT code, r²SCAN single point, 2 runs (6 atoms): 4 s (72 k-points) and 8 s (245 k-points) on 4 vCPUs (Intel Xeon 6975P-C).", "Our DFT code, r²SCAN single point with band energies, 3 runs (6 atoms): from 4 s (5×5×5 k-mesh, bands at 4 k-points) to 15 s (72 k-points, bands at 78 k-points) on 4 vCPUs, summing to 25 s.", "Our DFT code, HSE06 single point with band energies (6 atoms, 4×4×4 k-mesh, bands at 2 k-points): 30 s on 16 vCPUs (Intel Xeon).", "Our DFT code, r²SCAN DFPT Γ-point phonons, permittivity and Born charges with their ground state (6 atoms, 5×5×5 k-mesh, further k-points of its own for the field's response): 60 s on 4 vCPUs (Intel Xeon Platinum 8488C).", "pydefect, finite-size charge corrections, 18 runs: 2 to 3 s each on 4 vCPUs, summing to 39 s.", "Its runs, timed or not, include those on the perfect crystal, and any on an element, but not those behind its hull of competing phases."]}}